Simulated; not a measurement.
{"film": "amorphous In–Ga–Zn oxide (In:Ga:Zn = 2:3:1)", "defect": "one added H", "series": "Added H atoms in amorphous In–Ga–Zn oxide (In:Ga:Zn = 2:3:1), from site to site", "method": "Plane-wave PAW DFT in our DFT code, at the one k-point (¼, ¼, ¼) and at the film's own fixed lattice. r²SCAN found the structures, with the middle of a smooth cutoff at 330 eV in the searches and then at 540 eV. HSE06, DD-PBE0 and HISS are single points at those structures, at 510 eV. DD-PBE0 has 1/ε∞ = 0.282 of exact exchange, by the film's calculated ε∞, and HISS is a double range-separated hybrid. An even number of electrons was relaxed without spin, and then tested for a lower magnetic state in r²SCAN, but in the hybrids only at saddles with a narrow gap. \"HSE06, relaxed\" is no single point, but has each structure converged again in HSE06. At each charge DFT relaxed starting structures about the site, and for a full shell that stayed there a learned potential proposed more. The lowest form at the site was taken, which needn't be the lowest in the cell. Where hops were searched, it then settled, step by step, into any lower minimum that it reaches with its electrons kept, either over less than 0.2 eV or, if that minimum is no hop away, by a way no higher than its lowest hop. Values are for the settled form unless they say otherwise. H was searched throughout one sphere, of radius 3.5 Å about an O, so its forms lie at different places. At +1 it's a hydroxyl. At −1 it was searched as H⁻ on metal, and separately as a hydroxyl beside two electrons that metals trap within 4.2 Å of the H, and a level takes the lower of those in each method unless it says otherwise. That second search mostly began by drawing two metals together as the O between them made way. It had no learned potential, hops or settling, so how fast its form arises is unknown, and charge 0 wasn't started from it. A hop moves an O or H by over 1.5 Å to another site, or changes what an H is bonded to. It keeps any trapped electrons at every minimum and saddle on its way, and in r²SCAN has a barrier back of at least 0.15 eV. Its barrier is r²SCAN's highest saddle over the start, with no zero-point energy or correction for images. Where it has several, those within 0.1 eV of that one were tested too, and some lower ones, as where its prefactor is large. Its rate adds the waiting time over any of them that lengthens the wait by a quarter or more in some method. An untested one may still be the slowest. A rate is along that one way, and counts no time in any minimum but the start. A hop's end may fall further. A single hop may be undone, so these aren't the activation energies of diffusion. Climbing-image nudged elastic bands (NEBs) ran towards the likeliest neighbouring minima. A saddle was sought at each hump, and any that converged was relaxed down both sides, until saddles, or NEBs with no hump, joined the two ends, or a few rounds had run. The lowest hops found are given, with each sort of end in turn. Rates are from harmonic transition-state theory with quantum modes and no thermal expansion, times Skodje and Truhlar's tunnelling factor for a parabolic barrier. A prefactor is one saddle's rate divided by exp(−barrier/kT), so it includes the zero-point energy, which the barrier leaves out. Every method's rate has r²SCAN's prefactor, in which any other mode within 15 cm⁻¹ of zero counts as 15. The modes are the whole cell's, at the lower cutoff. Structures and charges are r²SCAN's. In, Ga and Zn count as bonded to O within 2.65, 2.35 and 2.5 Å, and to H within 2.45, 2.2 and 2.25. A bond to O is broken or made if it passes that by 0.15 Å on both sides. Coordinates are in Å from the O, the vacant site, the H or the middle of two H.", "film's_making": "The film is modelled by 8 cubic, periodic and stoichiometric cells of 174 atoms, with no surface and no hydrogen of their own. A learned potential cooled each from a melt, at 10 K/ps from 1,900 to 700 K, at no pressure. r²SCAN relaxed the cells to zero pressure, though a cube keeps a shear stress of about 1 GPa, and aged them: it put a vacancy (neutral, and +2) or a proton at each O, or a hydride beside each metal atom, relaxed, undid that and relaxed again, and kept any form that was over 0.04 eV lower with no O–O or metal–metal bond. A wider search can still find lower ones. A sputtered or ALD film isn't made so, and its structure may differ.", "known_errors": "At 34 sites r²SCAN's search was repeated with twice the effort and another seed. Of their 50 lowest barriers, 37 stayed within 0.05 eV. The rest moved by a median of 24%, and three several-fold, mostly as the defect began in another form. At the full cutoff and with opposite finite differences, 12 hops' r²SCAN prefactors moved by 0.08 of a decade (root mean square; 20%), but the harmonic approximation itself wasn't tested. Converged again in cells eight times as large, in r²SCAN at the lower cutoff, 61 barriers moved by 0.10 eV (root mean square; 12% of their mean), and most where the defect rearranges the film widely. Nine more had saddles whose filled level lay over r²SCAN's conduction edge or within 0.3 eV of it, and at least four of those ionised. Even with their electrons kept at the defect, the nine fell by 25% on average (17% in HSE06 at those structures), and two by over 75%. At the same structures, 31 r²SCAN barriers differed in VASP by 0.05 eV (root mean square; 6%). Against the RPA at the same structures, 36 barriers of defects with H were on average 12% lower in r²SCAN, and 7 to 8% in HSE06 and DD-PBE0, while HISS's scattered by 12%. For 24 of bare vacancies, the root mean square difference was 5% in HSE06 and DD-PBE0, 10% in r²SCAN and 14% in HISS. ", "lab_check": "We found no measurement of single hops in a film, or of H⁻'s, so only H⁺'s long-range diffusion was tested. For H⁺ in crystalline In₂O₃, HSE06's diffusivity at 450 °C was 6 times the measured one, within our bar of 30 times, but its activation energy was 44% (0.21 eV) too high, which misses our bar of 25%. In amorphous InGaZnO₄, HSE06's diffusivity (a geometric mean of eight cells) was off from four measured ones by a factor of 12 (from the logarithms' root mean square), within the bar of 30, being about 12 times too low at 100 °C and 19 times too high at 400. Its activation energy was 54% (0.44 eV) over the slope through those four, which misses the bar of 25%, and the other methods' were 46 to 68% over. The search was widened after the first comparison, in which HSE06 had a factor of 14 and 61%. The four are from one study, by way of a later paper's figure, of films rich in H whose ratio we took to be 1:1:1, and don't lie on one line: deuterium's slope up to 200 °C is 0.89 eV, and H's from 300 °C is 1.29. In crystalline ZnO, where we set no bar as measured slopes disagree, HSE06's diffusivity at 300 °C was about 85 times two measured ones, which traps may lower. Models of films' anneals and transistors' drift that were built on like calculations have missed their tests against measurements.", "cell": {"atoms": "In24 Ga36 Zn12 O102", "side_Å": 13.13, "film's_density_g/cm³": 5.81}, "site": "cell 6, site 147, an O that was chosen at random, apart from its cell's others", "charges": [{"charge": "+1", "start": {"hydrogen_is": "a hydroxyl", "hydrogen": [{"nearest_O_Å": 0.989, "next_O_Å": 1.7, "between_those_O_Å": 2.68, "nearest_O's_metals": "Ga at 1.96 Å (5 O), Ga at 2.09 Å (5 O), In at 2.19 Å (6 O)", "Bader_charge_e": 0.64}]}, "search": "16 relaxations at neighbouring places, 52 NEBs and 61 saddles", "hops": [{"hop": "the proton moves to another O", "saddles_on_the_way": 2, "at_the_highest": "a rearrangement on the way", "H_moves_Å": [1.54], "film's_change": {"furthest_move": "Ga by 1.03 Å", "move_over_0.5_Å": "2 Ga and 2 O", "bonds_broken": "3 Ga–O", "bonds_made": "1 Ga–O"}, "saddle": {"its_unstable_mode_moves_most": "Ga", "hydrogen": [{"nearest_O_Å": 0.995, "next_O_Å": 1.77, "between_those_O_Å": 2.74, "nearest_O's_metals": "Ga at 1.97 Å (4 O), Ga at 2.00 Å (6 O), In at 2.32 Å (6 O)", "Bader_charge_e": 0.65}], "moving_O's_metals": "Ga at 1.86 Å (5 O), Ga at 1.88 Å (4 O)", "atoms_within_3.5_Å_of_the_moving_O_xyz": "O 0.00 0.00 0.00; Ga -1.15 0.80 -1.22; Ga 1.62 0.54 -0.80; Ga -0.25 -2.49 0.56; O 0.61 1.32 -2.25; O 2.47 -1.04 -1.05; O -1.35 -1.82 1.89; H 1.31 0.71 2.58; O -2.92 0.42 -0.51; Ga -1.02 -0.32 2.83; O -0.86 -2.74 -1.13; O 0.47 0.96 3.04; O -1.55 -0.06 -2.97; O 2.78 1.89 -0.30; O -1.54 2.66 -1.43; O 2.76 -0.17 2.05", "imaginary_wavenumber_cm⁻¹": 112}, "end": {"hydrogen_is": "a hydroxyl", "hydrogen": [{"nearest_O_Å": 1.005, "next_O_Å": 1.72, "between_those_O_Å": 2.71, "nearest_O's_metals": "Ga at 1.88 Å (4 O), In at 2.26 Å (6 O)", "Bader_charge_e": 0.64}]}, "end_over_the_start_eV": {"r²SCAN": 0.1, "HSE06": 0.01, "DD-PBE0": -0.02, "HISS": -0.12, "HSE06, relaxed": 0.0}, "barrier_eV": {"r²SCAN": 0.37, "HSE06": 0.33, "DD-PBE0": 0.33, "HISS": 0.3, "HSE06, relaxed": 0.33}, "barrier's_range_across_methods": {"eV": 0.08, "percent_of_their_mean": 23}, "zero-point_change_eV": -0.01, "rates": {"100 °C": {"prefactor_THz": 4.8, "log10_of_the_rate_per_second": {"r²SCAN": 7.6, "HSE06": 8.2, "DD-PBE0": 8.3, "HISS": 8.7, "HSE06, relaxed": 8.2}, "range_in_decades": 1.0, "H's_rate_over_D's": 1.1}, "250 °C": {"prefactor_THz": 4.8, "log10_of_the_rate_per_second": {"r²SCAN": 9.1, "HSE06": 9.5, "DD-PBE0": 9.5, "HISS": 9.8, "HSE06, relaxed": 9.5}, "range_in_decades": 0.7, "H's_rate_over_D's": 1.0}, "400 °C": {"prefactor_THz": 4.8, "log10_of_the_rate_per_second": {"r²SCAN": 9.9, "HSE06": 10.2, "DD-PBE0": 10.2, "HISS": 10.5, "HSE06, relaxed": 10.2}, "range_in_decades": 0.6, "H's_rate_over_D's": 1.0}}}, {"hop": "the proton moves to another O", "saddles_on_the_way": 1, "H_moves_Å": [2.42], "film's_change": {"furthest_move": "Ga by 0.87 Å", "move_over_0.5_Å": "1 Ga and 1 O", "bonds_broken": "2 Ga–O"}, "saddle": {"its_unstable_mode_moves_most": "H", "hydrogen": [{"nearest_O_Å": 1.24, "next_O_Å": 1.25, "between_those_O_Å": 2.49, "nearest_O's_metals": "Ga at 1.91 Å (4 O), In at 2.19 Å (6 O), Ga at 2.19 Å (6 O)", "Bader_charge_e": 0.63}], "atoms_within_3.5_Å_of_the_moving_H_xyz": "H 0.00 0.00 0.00; O -0.03 0.07 1.24; O -0.15 -0.18 -1.23; Ga -1.42 -1.24 1.33; Ga 1.42 -0.25 -2.27; In -1.32 1.80 1.62; O 2.54 -1.16 0.43; O -0.30 2.88 0.06; O -2.64 0.07 1.22; Ga -1.39 0.06 -2.71; Zn 1.65 2.50 -0.80; O -1.61 -2.77 0.36; O 2.60 1.88 0.80; O 2.66 1.01 -1.76; Ga 0.26 -0.23 3.39", "imaginary_wavenumber_cm⁻¹": 1157}, "end": {"hydrogen_is": "a hydroxyl", "hydrogen": [{"nearest_O_Å": 0.973, "next_O_Å": 2.12, "between_those_O_Å": 3.08, "nearest_O's_metals": "Ga at 1.93 Å (5 O), Ga at 1.98 Å (4 O)", "Bader_charge_e": 0.62}]}, "end_over_the_start_eV": {"r²SCAN": 0.53, "HSE06": 0.45, "DD-PBE0": 0.44, "HISS": 0.41, "HSE06, relaxed": 0.44}, "barrier_eV": {"r²SCAN": 0.99, "HSE06": 0.96, "DD-PBE0": 0.98, "HISS": 1.03, "HSE06, relaxed": 0.95}, "barrier's_range_across_methods": {"eV": 0.08, "percent_of_their_mean": 8}, "zero-point_change_eV": -0.13, "rates": {"100 °C": {"prefactor_THz": 1400.0, "log10_of_the_rate_per_second": {"r²SCAN": 1.8, "HSE06": 2.2, "DD-PBE0": 1.9, "HISS": 1.2, "HSE06, relaxed": 2.3}, "range_in_decades": 1.0, "H's_rate_over_D's": 6.3}, "250 °C": {"prefactor_THz": 300.0, "log10_of_the_rate_per_second": {"r²SCAN": 5.0, "HSE06": 5.2, "DD-PBE0": 5.1, "HISS": 4.6, "HSE06, relaxed": 5.3}, "range_in_decades": 0.7, "H's_rate_over_D's": 3.3}, "400 °C": {"prefactor_THz": 150.0, "log10_of_the_rate_per_second": {"r²SCAN": 6.8, "HSE06": 7.0, "DD-PBE0": 6.9, "HISS": 6.5, "HSE06, relaxed": 7.0}, "range_in_decades": 0.6, "H's_rate_over_D's": 2.5}}}, {"hop": "the proton moves to another O", "saddles_on_the_way": 3, "H_moves_Å": [2.23], "film's_change": {"furthest_move": "Ga by 1.03 Å", "move_over_0.5_Å": "2 Ga and 4 O", "bonds_broken": "6 Ga–O", "bonds_made": "2 Ga–O"}, "saddle": {"its_unstable_mode_moves_most": "H", "hydrogen": [{"nearest_O_Å": 1.158, "next_O_Å": 1.31, "between_those_O_Å": 2.39, "nearest_O's_metals": "Ga at 1.95 Å (4 O), Ga at 1.95 Å (4 O), In at 2.29 Å (6 O)", "Bader_charge_e": 0.62}], "atoms_within_3.5_Å_of_the_moving_H_xyz": "H 0.00 0.00 0.00; O -0.83 0.77 -0.23; O 0.51 -0.94 0.77; Ga -1.15 0.48 1.67; O 1.71 -0.22 -1.67; Ga -2.35 -0.41 -0.58; Ga 2.20 -1.11 0.08; O -2.19 -1.01 1.17; In -0.81 -2.71 1.04; O 0.94 2.59 1.59; O 3.23 0.59 0.32; Ga 2.67 1.30 -1.48; O -0.53 0.18 3.29; In -2.10 2.68 -0.32; O -2.41 -1.86 -1.65; O -1.97 2.16 1.92", "imaginary_wavenumber_cm⁻¹": 948}, "end": {"hydrogen_is": "a hydroxyl", "hydrogen": [{"nearest_O_Å": 0.99, "next_O_Å": 1.73, "between_those_O_Å": 2.62, "nearest_O's_metals": "Ga at 1.86 Å (5 O), In at 2.28 Å (5 O)", "Bader_charge_e": 0.62}]}, "end_over_the_start_eV": {"r²SCAN": 0.69, "HSE06": 0.49, "DD-PBE0": 0.45, "HISS": 0.3, "HSE06, relaxed": 0.49}, "barrier_eV": {"r²SCAN": 1.04, "HSE06": 0.9, "DD-PBE0": 0.88, "HISS": 0.8, "HSE06, relaxed": 0.89}, "barrier's_range_across_methods": {"eV": 0.24, "percent_of_their_mean": 27}, "zero-point_change_eV": -0.07, "rates": {"100 °C": {"prefactor_THz": 240.0, "log10_of_the_rate_per_second": {"r²SCAN": 0.4, "HSE06": 2.2, "DD-PBE0": 2.4, "HISS": 3.6, "HSE06, relaxed": 2.3}, "range_in_decades": 3.2, "H's_rate_over_D's": 4.3}, "250 °C": {"prefactor_THz": 96.0, "log10_of_the_rate_per_second": {"r²SCAN": 4.0, "HSE06": 5.3, "DD-PBE0": 5.5, "HISS": 6.3, "HSE06, relaxed": 5.4}, "range_in_decades": 2.3, "H's_rate_over_D's": 2.8}, "400 °C": {"prefactor_THz": 60.0, "log10_of_the_rate_per_second": {"r²SCAN": 6.0, "HSE06": 7.0, "DD-PBE0": 7.2, "HISS": 7.8, "HSE06, relaxed": 7.1}, "range_in_decades": 1.8, "H's_rate_over_D's": 2.2}}}]}, {"charge": "−1", "start": {"hydrogen_is": "H on metal", "hydrogen": [{"nearest_O_Å": 2.607, "its_metals": "Ga at 1.64 Å (3 O), In at 1.90 Å (4 O)", "Bader_charge_e": -0.46}]}, "search": "22 relaxations at neighbouring places, 15 NEBs and 21 saddles", "ionising": "It can give electrons to the conduction band, as it becomes a hydroxyl. In r²SCAN the lowest such way found has its top 1.28 eV over the start. That is only an upper bound, and has no rate, since the band lies well over its true edge at this k-point.", "hops": [{"hop": "H moves among the metals", "saddles_on_the_way": 1, "H_moves_Å": [4.15], "film's_change": {"furthest_move": "O by 0.86 Å", "move_over_0.5_Å": "2 O and 1 In", "bonds_broken": "1 Ga–O and 1 Zn–O", "bonds_made": "3 Ga–O and 2 Zn–O"}, "saddle": {"its_unstable_mode_moves_most": "H", "hydrogen": [{"nearest_O_Å": 2.062, "its_metals": "In at 1.69 Å (3 O)", "Bader_charge_e": -0.25}], "atoms_within_3.5_Å_of_the_moving_H_xyz": "H 0.00 0.00 0.00; In -1.31 0.32 -1.01; O 0.31 1.05 1.75; Zn 2.11 0.67 1.27; O -0.60 -1.30 -2.24; O 2.57 -1.19 1.14; O -1.96 2.40 -0.76; O 0.07 -1.83 2.69; Zn -0.28 0.08 3.25; O 0.74 3.28 -0.11; Ga 1.51 -2.51 1.79; Ga 0.45 2.84 1.94; O 2.33 1.15 -2.32", "imaginary_wavenumber_cm⁻¹": 220}, "end": {"hydrogen_is": "H on metal", "hydrogen": [{"nearest_O_Å": 2.65, "its_metals": "In at 1.75 Å (4 O)", "Bader_charge_e": -0.37}]}, "end_over_the_start_eV": {"r²SCAN": -0.12, "HSE06": -0.11, "DD-PBE0": -0.1, "HISS": -0.07, "HSE06, relaxed": -0.12}, "barrier_eV": {"r²SCAN": 0.74, "HSE06": 0.79, "DD-PBE0": 0.78, "HISS": 0.82, "HSE06, relaxed": 0.79}, "barrier's_range_across_methods": {"eV": 0.08, "percent_of_their_mean": 10}, "zero-point_change_eV": -0.02, "rates": {"100 °C": {"prefactor_THz": 22.0, "log10_of_the_rate_per_second": {"r²SCAN": 3.3, "HSE06": 2.6, "DD-PBE0": 2.8, "HISS": 2.2, "HSE06, relaxed": 2.6}, "range_in_decades": 1.1, "H's_rate_over_D's": 1.6}, "250 °C": {"prefactor_THz": 21.0, "log10_of_the_rate_per_second": {"r²SCAN": 6.2, "HSE06": 5.7, "DD-PBE0": 5.8, "HISS": 5.4, "HSE06, relaxed": 5.7}, "range_in_decades": 0.8, "H's_rate_over_D's": 1.5}, "400 °C": {"prefactor_THz": 20.0, "log10_of_the_rate_per_second": {"r²SCAN": 7.7, "HSE06": 7.4, "DD-PBE0": 7.5, "HISS": 7.1, "HSE06, relaxed": 7.4}, "range_in_decades": 0.6, "H's_rate_over_D's": 1.4}}}, {"hop": "from H on metal to a hydroxyl", "saddles_on_the_way": 1, "H_moves_Å": [1.51], "film's_change": {"furthest_move": "Ga by 0.40 Å"}, "saddle": {"its_unstable_mode_moves_most": "H", "hydrogen": [{"nearest_O_Å": 1.365, "next_O_Å": 2.59, "between_those_O_Å": 3.13, "nearest_O's_metals": "Ga at 1.94 Å (4 O), Ga at 1.98 Å (4 O), In at 2.42 Å (6 O)", "its_metals": "Ga at 1.93 Å (3 O), In at 2.24 Å (4 O)", "Bader_charge_e": 0.04}], "atoms_within_3.5_Å_of_the_moving_H_xyz": "H 0.00 0.00 0.00; O -0.12 -0.47 -1.28; Ga 1.19 0.99 1.15; In -1.09 -0.58 1.86; Ga 0.26 -2.32 -0.69; O 1.56 2.03 -0.40; O 2.49 -0.70 -0.33; Ga -1.57 0.49 -2.15; O -0.19 -2.47 1.10; In 1.95 0.62 -1.94; O -2.71 0.62 -0.69; O -2.16 1.32 2.04; Ga -2.51 2.08 0.39; O 0.59 2.12 2.54; O 2.63 0.28 2.17", "imaginary_wavenumber_cm⁻¹": 1275}, "end": {"hydrogen_is": "a hydroxyl", "hydrogen": [{"nearest_O_Å": 0.995, "next_O_Å": 2.65, "between_those_O_Å": 2.84, "nearest_O's_metals": "Ga at 2.01 Å (4 O), Ga at 2.07 Å (4 O), In at 2.51 Å (6 O)", "Bader_charge_e": 0.51}], "trapped_electrons": {"of_the_highest_filled_level": "Ga with 3 O has 17% (and gains 0.59 e), In with 4 O has 14% (and gains 0.50 e)", "closest_of_those_metals": "Ga–In at 2.73 Å, against 3.52 in the perfect film"}}, "end_over_the_start_eV": {"r²SCAN": 0.62, "HSE06": 0.53, "DD-PBE0": 0.55, "HISS": 0.68, "HSE06, relaxed": 0.52}, "barrier_eV": {"r²SCAN": 1.1, "HSE06": 1.1, "DD-PBE0": 1.15, "HISS": 1.31, "HSE06, relaxed": 1.11}, "barrier's_range_across_methods": {"eV": 0.22, "percent_of_their_mean": 19}, "zero-point_change_eV": -0.08, "rates": {"100 °C": {"prefactor_THz": 180.0, "log10_of_the_rate_per_second": {"r²SCAN": -0.5, "HSE06": -0.6, "DD-PBE0": -1.2, "HISS": -3.4, "HSE06, relaxed": -0.7}, "range_in_decades": 2.9, "H's_rate_over_D's": 4.2}, "250 °C": {"prefactor_THz": 57.0, "log10_of_the_rate_per_second": {"r²SCAN": 3.2, "HSE06": 3.1, "DD-PBE0": 2.7, "HISS": 1.1, "HSE06, relaxed": 3.1}, "range_in_decades": 2.1, "H's_rate_over_D's": 2.3}, "400 °C": {"prefactor_THz": 36.0, "log10_of_the_rate_per_second": {"r²SCAN": 5.4, "HSE06": 5.3, "DD-PBE0": 5.0, "HISS": 3.7, "HSE06, relaxed": 5.3}, "range_in_decades": 1.6, "H's_rate_over_D's": 1.9}}}]}], "note_on_the_runs": "A run of rough relaxations has up to four, with the time of all and the steps of the longest.", "run_times": ["rough r²SCAN relaxations of a search, in our DFT code, 10 runs (175 atoms): 407 to 916 s each on 4 vCPUs (AMD EPYC, Intel Xeon).", "rough r²SCAN bands, with their saddles and descents, in our DFT code, 29 runs (175 atoms): 371 to 6,099 s each on 8 vCPUs (AMD EPYC, Intel Xeon).", "rough r²SCAN bands, with their saddles and descents, in our DFT code, 38 runs (175 atoms): 307 to 6,582 s each on 4 vCPUs (AMD EPYC, Intel Xeon).", "r²SCAN saddle search and single point, in our DFT code, 6 runs (175 atoms): 269 to 835 s each on 8 vCPUs (AMD EPYC, Intel Xeon).", "single points in HSE06, DD-PBE0, HISS, with the search for lower states, in our DFT code, 10 runs (175 atoms): 726 to 3,003 s each on 16 vCPUs (AMD EPYC, Intel Xeon).", "HSE06 saddle search and single point, in our DFT code, 5 runs (175 atoms): 682 to 2,094 s each on 16 vCPUs (AMD EPYC, Intel Xeon).", "r²SCAN relaxation and single point, in our DFT code, 5 runs (175 atoms): 268 to 746 s each on 8 vCPUs (Intel Xeon).", "HSE06 relaxation and single point, in our DFT code, 5 runs (175 atoms): 442 to 760 s each on 16 vCPUs (AMD EPYC, Intel Xeon).", "the whole cell's rough r²SCAN force constants, by finite differences, in our DFT code, 6 runs (175 atoms): 5,779 to 9,272 s each on 16 vCPUs (AMD EPYC, Intel Xeon).", "the whole cell's rough r²SCAN force constants, by finite differences, in our DFT code, 2 runs (175 atoms): 216 to 225 s each on one H100.", "single points in r²SCAN, HSE06, DD-PBE0, HISS, with the search for lower states, in our DFT code, 2 runs (175 atoms): 43 to 45 s each on one H100."]}